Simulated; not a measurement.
{"formula": "LaAu3Sn2", "space_group": "Immm", "property": "Mössbauer parameters", "of": {"nucleus": "119Sn"}, "method": {"name": "r²SCAN", "program": "dft", "known_error": "In our tests its isomer shifts missed 27 measured ones by 0.12 mm/s on average, and its splittings were typically a quarter off, and too large for tin(II)."}, "notes": ["The parameters are for atoms at rest. Velocities are for the γ ray of 23.87 keV. The splitting has the sign of eQVzz, for the excited level's tabulated quadrupole moment Q of −132 mb (Stone, IAEA, INDC(NDS)-0833, 2021). A site's number counts its element's sites in the structure's order.", "The isomer shift is against CaSnO₃ or SnO₂, from the density at the nucleus by a straight line that is fitted to the measured shifts of 27 sites. How well it ranks similar crystals hasn't been tested.", "Spin–orbit coupling is left out, which can move the gradients at and beside Au and Sn. In our tests it moved some heavy elements' by next to nothing, and Bi's in Bi₂Se₃ by over half.", "Where the asymmetry is near 1, the signs and Vzz's axis say little."], "structure": {"cell": {"a": 4.848, "b": 7.784, "c": 14.956}, "sites": [["La", "4i", 0, 0, 0.1393], ["Au", "4g", 0, 0.3256, 0], ["Au", "8l", 0, 0.2278, 0.3137], ["Sn", "4h", 0, 0.3134, 0.5], ["Sn", "4j", 0.5, 0, 0.3245]], "relaxed_in": "r²SCAN", "starting_structure": "a calculated one from the Alexandria database"}, "values": {"sites": {"Sn1": {"isomer_shift_mm_per_s": 1.84, "quadrupole_splitting_mm_per_s": 0.92, "Vzz_1e21_V_per_m2": -9.69, "asymmetry": 0.97, "Vzz_axis": "along a"}, "Sn2": {"isomer_shift_mm_per_s": 2.14, "quadrupole_splitting_mm_per_s": -0.44, "Vzz_1e21_V_per_m2": 5.18, "asymmetry": 0.43, "Vzz_axis": "along b"}}, "mean_isomer_shift_mm_per_s": 1.99}, "ground_state": {"method": "r²SCAN", "program": "dft", "energy_above_hull_meV_per_atom": 39, "magnetic_order": "none"}, "notes_on_the_results": {"notes": ["By Löwdin's projections, Sn1's valence shell holds 1.47 s and 2.99 p electrons, of which the p orbital along the axis of Vzz holds 1.06 electrons, and the two across it 0.96 each on average; Sn2's valence shell holds 1.63 s and 2.90 p electrons, of which the p orbital along the axis of Vzz holds 0.92 electrons, and the two across it 0.99 each on average. These counts move charge from anions to cations, so they compare only between sites with like neighbours, and to about 0.03 electron. In our tests an imbalance of under 0.2 electron followed the gradient poorly. In a few test crystals an s electron was worth about +3.6 mm/s of shift, and a p electron −0.4."]}, "run_times": {"this_property": ["r²SCAN single point with electric field gradients, 2 runs (12 atoms): 16 s (320 k-points) and 24 s (648 k-points) on 16 vCPUs (AMD EPYC).", "r²SCAN single point (12 atoms, 320 k-points): 21 s on 16 vCPUs (AMD EPYC).", "Together these used 16 vCPU-minutes."]}}